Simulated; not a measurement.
{"formula": "Rh5Ir2Pt", "space_group": "I4/mmm", "property": "relaxed structure and formation energy", "method": {"name": "r²SCAN", "program": "dft", "known_error": "On alloys and other crystals with few anions or none in our tests, it missed measured formation enthalpies by 0.05 eV per atom and volumes by 1.5% on average. Its competing phases and elements may have used any of our builds. Put on one zero, their energies agreed within 0.13 meV per atom in nine of ten, but about one magnetic run in fifty ended in another state."}, "notes": ["A learned potential took the relaxation's first steps, and DFT finished it. No distortion of lower symmetry was looked for, except any that an order of spins or orbitals brings, so the crystal may be unstable against one.", "The values with spin–orbit coupling rest on a further run, with no atom moved. All the others leave it out.", "The hull is built from a list of measured and predicted phases of these elements, in the same method. Most of those were relaxed by a learned potential and then loosely by DFT, which in a few left the potential's cell as it was.", "In our tests the cohesive energies of 22 transition metals missed by 0.4 eV per atom on average, and a compound carries its elements' errors in proportion.", "The states at the Fermi level are averaged over about 0.1 eV.", "A label such as Rh1 counts that element's sites, in the structure's order.", "The formation energy is relative to fcc Rh, fcc Ir and fcc Pt.", "Our list of phases has no other structure of this formula, so none was compared."], "values": {"formation_energy_eV_per_atom": -0.035, "energy_above_hull_meV_per_atom": 1, "cohesive_energy_eV_per_atom": 5.93, "band_gap_eV": 0.0, "states_at_fermi_level_per_eV_per_atom": 1.11, "unenhanced_sommerfeld_coefficient_mJ_per_K2_per_mol_of_atoms": 2.61, "density_g_per_cm3": 16.19, "volume_Å3_per_atom": 14.03, "magnetic_order": "none", "formation_energy_with_spin_orbit_eV_per_atom": -0.043, "band_gap_with_spin_orbit_eV": 0.0, "states_at_fermi_level_with_spin_orbit_per_eV_per_atom": 1.12, "dimensions_of_bonding": 3, "is_polar": false, "nearest_neighbours_Å": {"Rh–Ir": 2.67, "Rh–Pt": 2.7}, "neighbours": {"Rh1": "4 Pt at 2.70 Å and 8 Rh at 2.74 Å [cuboctahedron]", "Rh2": "4 Ir (2 at 2.67 and 2 at 2.69 Å), 6 Rh (4 at 2.70 and 2 at 2.74 Å) and 2 Pt at 2.74 Å [cuboctahedron]", "Ir": "8 Rh (4 at 2.67 and 4 at 2.69 Å) and 4 Ir at 2.70 Å [cuboctahedron]", "Pt": "12 Rh (4 at 2.70 and 8 at 2.74 Å) [cuboctahedron]"}, "shortest_distances_of_other_pairs_Å": {"Pt–Pt": 3.83, "Ir–Pt": 3.83}, "lowest_mixture_of_other_formulas": [{"formula": "Rh2Ir", "space_group": "Immm", "share_of_atoms": 0.375, "formation_energy_eV_per_atom": -0.025, "structure_is_from": "Alexandria"}, {"formula": "Rh2IrPt", "space_group": "P4/mmm", "share_of_atoms": 0.375, "formation_energy_eV_per_atom": -0.05, "structure_is_from": "our own calculations"}, {"formula": "Rh6IrPt", "space_group": "P4/mmm", "share_of_atoms": 0.25, "formation_energy_eV_per_atom": -0.029, "structure_is_from": "OQMD"}], "energy_above_that_mixture_meV_per_atom": 1}, "structure": {"cell": {"a": 3.825, "c": 15.341}, "sites": [["Rh", "2a", 0, 0, 0], ["Rh", "8g", 0, 0.5, 0.1276], ["Ir", "4e", 0, 0, 0.2506], ["Pt", "2b", 0, 0, 0.5]], "relaxed_in": "r²SCAN", "before_relaxation": {"source": "a calculated one from the Alexandria database", "space_group": "I4/mmm", "cell": {"a": 3.86, "c": 15.499}, "sites": [["Rh", "2a", 0, 0, 0], ["Rh", "8g", 0, 0.5, 0.1277], ["Ir", "4e", 0, 0, 0.2505], ["Pt", "2b", 0, 0, 0.5]]}}, "notes_on_the_results": {"notes": ["The relaxed crystal is itself among the listed phases, one from Alexandria.", "No lower state came from starting with parallel or opposed spins."]}, "run_times": {"relaxation_and_ground_state": ["The learned potential PET-MAD, first guess at the structure, which DFT may not use (8 atoms): 16 s on 4 vCPUs (AMD EPYC).", "r²SCAN single point, 21 runs: from 8 s (8 atoms, 392 k-points, light settings) to 31 s (8 atoms, 400 k-points, spin-polarised, light settings) on 4 vCPUs, summing to 6.8 min.", "r²SCAN relaxation (8 atoms, 400 k-points, 5 steps): 15 s on 4 vCPUs (AMD EPYC).", "r²SCAN single point with band energies (8 atoms, 400 k-points, bands at 172 k-points): 23 s on 4 vCPUs (AMD EPYC).", "r²SCAN single point with density of states (8 atoms, 243 k-points, 1,944-point k-mesh for the density of states): 20 s on 4 vCPUs (AMD EPYC).", "r²SCAN+SOC single point with density of states (8 atoms, 243 k-points, 1,944-point k-mesh for the density of states): 20 s on 16 vCPUs (AMD EPYC).", "Together these used 37 vCPU-minutes."]}}